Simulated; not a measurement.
{"material": "amorphous Si₈₁Al₁₉ oxynitride with 70% N", "family": "silicate glasses and oxynitrides", "design": {"base": "Si", "second": "Al", "second_percent": 19, "third": null, "third_percent": 0, "fourth": null, "fourth_percent": 0, "nitrogen": 70}, "nominal_atomic_percent": {"Al": 7.88, "N": 40.97, "O": 17.56, "Si": 33.59}, "method": "One cell of this glass, which learned potentials quenched from the melt and DFT then relaxed. One cell's values scatter about the glass's. Springs kept the hot anions from pairing. So fast a quench leaves more disorder than a real glass has, and the composition may really crystallise or unmix. VASP then calculated the cells in r²SCAN+rVV10 at one k-point, without spin. A cell counts as relaxed if no force is over 0.15 eV/Å. A learned potential proposes how the ions follow a strain or a field, and directions in which it slides are pinned. That can leave one cell's modulus a fifth too high. The moduli are Voigt's averages, an upper bound. Neighbours are counted within 1.32 times the cation's usual distance to its three nearest anions, and their means are over the cations. The mean bond length averages each kind of bond's median. The formation energy is from the elements' crystals and molecules, whose runs had their own cutoff and k-meshes, with no correction. The electrons' responses are plain r²SCAN's. The spectrum is of independent electrons on a finer mesh, with the empty bands raised by HSE06's shift. Tauc's line is fitted where α is 30,000 to 200,000 per cm, and no gap is given where it ends well below the cells' lowest transitions. The index is at 633 nm, from ε∞ in a finite field, with that spectrum's dispersion.", "check_against_measurements": {"summary": "Against measurements on dense films and bulk glasses of oxides and oxynitrides, this method's mean error, and its root-mean-square error in a change, were: density 1% low and 5% (45 cases); Young's modulus 18% low and 21% (29 cases); index 1% high and 3% (34 cases); dielectric constant κ 3% low and 37% (76 cases); Tauc gap 13% low and 23% (31 cases, and 1 with no value). Over amorphous materials of all sorts, they were 1% high and 2% for 50 bond lengths, and 1% high and 13% for 53 coordination numbers. No formation energy or thermal conductivity was compared.", "properties": {"density": {"bar": "met", "least_change_taken_as_resolved": "12%"}, "Young's modulus": {"bar": "missed, with an error in a change of 21% (23% among films), against a bar of 11% and 64% for predicting no change", "least_change_taken_as_resolved": "26%"}, "refractive index": {"bar": "missed, with an error in a change of 4.1% among films, against a bar of 3.5% and 19% for predicting no change", "least_change_taken_as_resolved": "7%"}, "dielectric constant κ": {"bar": "missed, with an error in a change of 37% (45% among films), against a bar of 15% and 90% for predicting no change", "least_change_taken_as_resolved": "45%"}, "Tauc gap": {"bar": "missed, with an error in a change of 23%, against a bar of 9% and 39% for predicting no change", "least_change_taken_as_resolved": "26%"}, "mean bond length": {"bar": "missed, with an error in a change of 2.7% among films, against a bar of 2% and 22% for predicting no change", "least_change_taken_as_resolved": "4%"}, "mean coordination number": {"bar": "missed, with an error in a change of 13% (15% among films), against a bar of 10% and 69% for predicting no change", "least_change_taken_as_resolved": "17%"}}}, "atoms_in_the_cell": {"Al": 8, "N": 42, "O": 17, "Si": 34}, "density_g_per_cm3": 2.948, "youngs_modulus_gpa": 206.051, "mean_coordination": 4.048, "mean_bond_length_angstrom": 1.748, "formation_energy_ev_per_atom": -1.595, "static_dielectric_constant": 7.918, "refractive_index": 1.912, "tauc_gap_ev": 4.831, "bulk_modulus_gpa": 131.498, "shear_modulus_gpa": 83.163, "electronic_dielectric_constant": 3.565, "hse06_gap_between_levels_at_gamma_ev": 4.302, "failures": [], "structure_from_the_learned_potential": {"cubic_cell_side_angstrom": 10.47, "positions_angstrom": {"Al": [[7.944, 0.742, 6.268], [4.232, 3.38, 9.567], [7.479, 2.815, 2.522], [3.569, 7.702, 5.79], [0.044, 7.348, 1.18], [5.22, 7.431, 2.814], [7.693, 9.887, 9.84], [2.416, 1.994, 5.57]], "N": [[0.831, 7.431, 3.107], [9.188, 2.178, 2.431], [8.978, 1.673, 5.021], [2.115, 4.856, 2.973], [7.369, 5.786, 4.037], [7.806, 4.485, 1.584], [3.184, 3.683, 6.25], [7.657, 5.394, 9.321], [9.097, 2.935, 10.175], [1.792, 8.24, 7.915], [9.678, 9.865, 3.555], [6.275, 0.752, 5.34], [9.196, 7.462, 5.129], [8.705, 2.028, 7.446], [7.73, 9.325, 6.943], [9.043, 4.654, 6.269], [2.111, 8.798, 5.321], [4.822, 10.407, 0.911], [0.683, 8.71, 0.2], [9.91, 5.82, 10.353], [1.672, 0.06, 9.34], [0.757, 2.924, 6.044], [3.498, 6.304, 7.028], [4.991, 5.438, 3.106], [3.044, 2.067, 1.879], [9.73, 5.215, 3.558], [2.247, 0.606, 6.815], [5.12, 8.692, 6.206], [5.711, 9.186, 3.421], [3.525, 7.378, 3.901], [5.945, 1.469, 2.569], [1.026, 5.727, 5.588], [0.614, 1.02, 1.172], [8.272, 8.091, 10.015], [2.206, 6.243, 9.789], [5.105, 4.403, 8.315], [9.482, 7.067, 7.692], [0.992, 5.104, 7.995], [8.887, 7.37, 2.19], [7.471, 9.789, 1.239], [3.587, 4.415, 0.563], [0.94, 3.75, 0.676]], "O": [[3.919, 1.778, 4.524], [5.534, 5.038, 5.809], [4.184, 0.444, 8.731], [7.151, 1.0, 9.303], [5.971, 9.166, 9.029], [6.414, 6.933, 7.743], [10.297, 9.57, 6.655], [3.518, 8.62, 9.931], [6.401, 3.269, 4.098], [2.815, 2.574, 8.885], [5.278, 2.495, 0.157], [5.069, 6.445, 9.918], [3.575, 6.891, 1.579], [9.409, 0.304, 9.656], [1.086, 1.402, 3.753], [2.351, 9.805, 2.669], [6.391, 7.283, 1.552]], "Si": [[6.103, 10.221, 2.074], [4.625, 9.806, 9.796], [10.235, 5.742, 6.888], [1.848, 0.874, 2.381], [7.687, 8.126, 1.154], [8.784, 5.719, 4.95], [8.48, 4.511, 0.03], [8.353, 5.699, 2.619], [8.551, 1.738, 9.06], [2.441, 3.71, 1.561], [6.275, 8.527, 7.472], [1.48, 9.537, 6.674], [5.733, 9.678, 5.014], [0.374, 10.391, 10.398], [8.788, 6.729, 9.222], [5.49, 1.816, 4.266], [3.699, 6.039, 0.182], [3.432, 5.919, 2.984], [2.169, 8.504, 3.685], [9.152, 8.404, 6.611], [10.163, 2.493, 1.051], [1.953, 8.848, 9.511], [0.844, 5.716, 3.837], [9.551, 2.82, 6.165], [9.689, 8.257, 3.628], [1.64, 4.276, 6.42], [4.637, 1.615, 1.304], [2.222, 6.59, 8.071], [9.797, 1.064, 3.677], [2.682, 1.042, 8.402], [0.931, 5.005, 9.871], [4.316, 4.769, 6.852], [6.046, 5.729, 8.818], [5.972, 4.899, 4.291]]}}, "structure_relaxed_by_dft": {"cubic_cell_side_angstrom": 10.459, "positions_angstrom": {"Al": [[7.922, 0.75, 6.266], [4.224, 3.385, 9.56], [7.471, 2.818, 2.52], [3.564, 7.69, 5.789], [0.045, 7.331, 1.175], [5.196, 7.42, 2.806], [7.688, 9.879, 9.844], [2.397, 1.984, 5.554]], "N": [[0.826, 7.418, 3.107], [9.175, 2.168, 2.426], [8.97, 1.665, 5.017], [2.106, 4.846, 2.964], [7.355, 5.781, 4.025], [7.797, 4.475, 1.575], [3.179, 3.675, 6.24], [7.652, 5.383, 9.308], [9.107, 2.932, 10.156], [1.785, 8.234, 7.904], [9.684, 9.847, 3.533], [6.262, 0.754, 5.335], [9.183, 7.45, 5.125], [8.686, 2.038, 7.439], [7.71, 9.317, 6.913], [9.025, 4.652, 6.264], [2.107, 8.786, 5.319], [4.822, 10.399, 0.904], [0.685, 8.7, 0.205], [9.903, 5.815, 10.343], [1.679, 0.066, 9.338], [0.753, 2.917, 6.043], [3.5, 6.297, 7.023], [4.987, 5.42, 3.089], [3.043, 2.061, 1.869], [9.715, 5.21, 3.555], [2.239, 0.606, 6.807], [5.099, 8.688, 6.215], [5.681, 9.173, 3.425], [3.509, 7.358, 3.907], [5.94, 1.465, 2.571], [1.026, 5.713, 5.586], [0.622, 1.018, 1.178], [8.257, 8.084, 10.01], [2.207, 6.244, 9.774], [5.107, 4.386, 8.296], [9.468, 7.063, 7.684], [0.99, 5.099, 7.987], [8.879, 7.355, 2.183], [7.47, 9.781, 1.254], [3.586, 4.423, 0.561], [0.943, 3.747, 0.676]], "O": [[3.904, 1.784, 4.508], [5.529, 5.043, 5.799], [4.184, 0.45, 8.711], [7.143, 0.997, 9.301], [5.97, 9.154, 9.022], [6.426, 6.927, 7.732], [10.282, 9.557, 6.649], [3.52, 8.607, 9.905], [6.393, 3.267, 4.096], [2.806, 2.583, 8.88], [5.277, 2.503, 0.158], [5.074, 6.438, 9.896], [3.591, 6.894, 1.582], [9.402, 0.301, 9.647], [1.084, 1.405, 3.757], [2.36, 9.793, 2.674], [6.375, 7.283, 1.558]], "Si": [[6.091, 10.203, 2.077], [4.625, 9.799, 9.779], [10.223, 5.741, 6.881], [1.854, 0.873, 2.384], [7.676, 8.118, 1.158], [8.759, 5.708, 4.945], [8.48, 4.501, 0.026], [8.341, 5.688, 2.61], [8.545, 1.736, 9.049], [2.446, 3.708, 1.557], [6.265, 8.519, 7.464], [1.476, 9.529, 6.668], [5.725, 9.665, 5.021], [0.382, 10.381, 10.394], [8.773, 6.727, 9.212], [5.479, 1.816, 4.264], [3.702, 6.049, 0.179], [3.429, 5.9, 2.984], [2.163, 8.491, 3.686], [9.135, 8.395, 6.599], [10.156, 2.49, 1.055], [1.95, 8.839, 9.5], [0.84, 5.702, 3.835], [9.534, 2.821, 6.155], [9.681, 8.238, 3.626], [1.64, 4.266, 6.41], [4.637, 1.615, 1.301], [2.218, 6.586, 8.055], [9.783, 1.06, 3.67], [2.679, 1.049, 8.387], [0.94, 4.999, 9.863], [4.311, 4.761, 6.839], [6.046, 5.717, 8.796], [5.961, 4.896, 4.281]]}}, "run_times": ["melt and quench on the learned potential PET-MAD-S 1.6 (with VASP's single points, to correct its pressure), 6 runs (99 to 101 atoms): 2,594 to 6,367 s each on 4 vCPUs (AMD EPYC, Intel Xeon).", "r²SCAN+rVV10 relaxation in VASP, 6 runs (99 to 101 atoms): 136 to 320 s each on 16 vCPUs (AMD EPYC, Intel Xeon).", "r²SCAN response to a field in VASP, 4 runs (99 to 101 atoms): 348 to 552 s each on 16 vCPUs (Intel Xeon).", "r²SCAN+rVV10 force constants in VASP, 4 runs (99 to 101 atoms): 296 to 476 s each on 16 vCPUs (AMD EPYC, Intel Xeon).", "r²SCAN+rVV10 elastic constants in VASP, 6 runs (99 to 101 atoms): 461 to 854 s each on 16 vCPUs (AMD EPYC, Intel Xeon).", "HSE06 levels in VASP, 4 runs (99 to 101 atoms): 78 to 122 s each on 16 vCPUs (Intel Xeon).", "r²SCAN optical spectrum in VASP, 4 runs (99 to 101 atoms): 352 to 514 s each on 16 vCPUs (Intel Xeon)."]}